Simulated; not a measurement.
{"title": "Selective deposition: a molecule's loss from a full layer of AcOH [acetic acid] on bare cubic TaN(100), distorted, by heat", "notation": "A star marks what is bound to the surface. Where an atom or a bond is called the face's, it may be the layer's.", "scope": "Only a few sorts of loss were searched, and “the by-product” is whatever leaves the layer. The molecule's going back as it came isn't among them. What a scission leaves on the metal wasn't followed further. No other isomer of what leaves was searched.", "series": [{"series": "Selective deposition: a molecule's loss from a layer of AcOH [acetic acid] on each surface, by heat", "what_changes": "the surface"}, {"series": "Selective deposition: a molecule's loss from a layer of each inhibitor on bare cubic TaN(100), distorted, by heat", "what_changes": "the inhibitor"}], "method": {"slab": "The slab was cut from the bulk crystal, with 3 atomic layers. The lowest is held at the bulk's places. The best arrangements from annealing with the learned potential PET-MAD-S were at most 0.01 eV lower in DFT. It carries a layer of C₂H₃O₂ from AcOH, held by O–Ta bonds (AcOH → C₂H₃O₂* + ½ H₂), with 8 in the cell, or 5.2 per nm². Learned potentials proposed that packing, and it's full by our own criterion. For each sort of loss up to three molecules were tried, from the half that the potential finds better held (or the nearest pairs, for a disulfide), and the easiest is given. A weaker one may go sooner, and the last ones later. For this record DFT relaxed all but the 32 held atoms of the slab's 152 (Ta₄₈C₁₆H₂₄N₄₈O₁₆), in a periodic cell of 12.41 by 12.41 Å at 90° (1.54 nm²) that is 25 Å high.", "dft": "Plane-wave PAW DFT, with a cutoff of 540 eV (around which the plane waves fade out), a 3×3 mesh of k-points centred on Γ, Gaussian smearing of 0.2 eV and a dipole correction. Each gas is one molecule in a box, at the same cutoff. Structures were converged on r²SCAN+rVV10's own forces, to 0.03 eV/Å unless a doubt says otherwise, by our optimiser, in which a learned potential only chooses the next point. Each energy is then a single point with a search for lower electronic states, magnetic ones included. The values in optB88-vdW, rev-vdW-DF2 and RPBE are such single points on r²SCAN+rVV10's structures, and not those methods' own minima or saddles. RPBE has no dispersion term, so can put a state that dispersion binds, as it does a large adsorbed molecule, far too high.", "search_for_reactions": "The sorts of reaction were chosen by rule, from the molecule's groups and the face's sites. Each was searched with the potential PET-MAD (PET-MAD-S 1.6, learned from r²SCAN without spin), with D3(BJ) added, from many conformers at a few sites of each kind, by climbing from half-made bonds and by driving them. It would flatten this face, so its forces on the face's atoms were shifted to vanish at DFT's structure. DFT followed the likeliest paths of the likeliest sorts, going by their tops and by how firmly their products are held. A product is its own path's, and a lower one may lie at another site. A saddle has a negative curvature in DFT, and was followed down on both sides. No barrier was searched for between the layer and a path's own start. A lower path, or another reaction altogether, may exist.", "warnings": "The optimiser's points go through the program's interface for dynamics, which can warn of a trajectory's energy whenever the search jumps to an unrelated structure. A real change of electronic state at a given structure shows against its single point, and is then listed as a doubt.", "states": "All of these are r²SCAN+rVV10's, unless a key names another method. An atom's number is its place in the cell, and a bonded neighbour is any atom within about 1.3 times the sum of the covalent radii, which at a saddle can be a mere contact. Energies count from the surface before the step, with any arriving gas far away. An imaginary wavenumber is from DFT's curvature along a direction that the optimiser's model gave, so its size is a lower limit. Atoms' moments are Hirshfeld's. Where a molecule has no bound empty level, its LUMO is a state of its box. The dipole is the whole cell's, and is positive where its positive end is on top. Positions are those of the molecule and the atoms that hold it, with the vacuum along +z."}, "known_errors": ["This method's transition states missed our check against measurements: r²SCAN+rVV10 put 18 of 19, mostly of small molecules on silicon and metals, lower against the gas than experiments do, and was off by 0.38 eV on average (76% of their mean size, or 3.7 decades in a rate at 250 °C), and rev-vdW-DF2 by 0.30 eV (59%). A second check judged r²SCAN+rVV10's mean errors by pass marks that we fixed beforehand. Its measurements are mostly of small molecules, and its desorptions mostly of weakly bound ones, near 200 K. The 55 free-energy barriers to desorption from metals were 22% off, mostly too high, which passes, but is no better than guessing one value for all (rev-vdW-DF2 was 30% off, mostly too low, and misses). Without Au and Ag r²SCAN+rVV10's error is 32%, which would miss. The 31 on bare oxides and graphite were 18% off, which passes (rev-vdW-DF2 was 29% off, and misses). The 20 prefactors of desorption were 1.5 decades off, mostly too high, which only just passes, but is no better than guessing one value for all. The 16 free-energy barriers to a first reaction on metals were 26% off, mostly too low, which misses (rev-vdW-DF2 was 26% off, mostly too low, and misses). The 14 free-energy barriers to a layer's decomposition on metals were 51% off, mostly too high, which misses, and is no better than guessing one value for all (rev-vdW-DF2 was 50% off, and misses). The worst was four times too high, in a perfect layer that left its fragments no free site, and 3 more layers gave no value. The 10 chances that a precursor reacts at a collision were 4.2 decades off, too high in 8, which misses, and is no better than guessing one value for all (rev-vdW-DF2 was 4.0 decades off, too high in 8, and misses). About half of those references are our estimates from the dose that saturates a face, whereas the calculation is for its best site. The 12 chances that H₂ or CH₄ reacts at a collision with a metal were 1.6 decades off, too high in 12, which passes (rev-vdW-DF2 was 1.0 decades off, too high in 10, and passes). The 43 full layers' densities were 27% off, which misses. On metals the outcome was right for 42 of 43 molecules that react on heating, and 18 of 27 that leave whole, which misses. Another 5 of its slowest cases hadn't ended. No rate was checked for a precursor of Mo, Ru or Hf, on a native oxide, or for any precursor on a layer.", "Outside the rates, energies are electronic ones, extrapolated to no smearing, with no zero-point, thermal or entropy terms and no spin–orbit coupling. They hold for this slab and coverage, and the slab's size wasn't varied for this case.", "The layer is one small, perfect patch, and its neighbours' rearranging adds noise to every energy. A molecule beside a gap, a step or an earlier loss may go much sooner. One that has made further bonds to the face or to its neighbours, which this layer leaves out, may go much later.", "These are calculated steps on ideal slabs, and no forecast of whether or where a film grows, even where the methods agree. A rule that we built on such steps called 22 of 50 published cases of selective deposition rightly (44%), where always saying “no selectivity” gets 25.", "The TaN(100) slab isn't in its lowest form. The values here count from the slab as it was prepared, unless they say otherwise. We didn't test whether a state has taken a lower form.", "Our TaN(100) has only three planes, which may be too few. "], "doubts": ["Real cubic TaN has vacancies. This perfect, thin slab distorts, which lifts one top N in four and lowers the energy by about 0.17 eV for each top Ta. That pattern is this cell's, not a measured one, and an adsorbate can change it.", "An acid's layer on a metal may also decompose by C–H scission, which wasn't searched, and so may go far sooner than this.", "Some of these results are doubtful; see the notes after them."], "reactions": [{"sort": "C–C scission", "equation": "C₂H₃O₂* → CH₃* + CO₂", "reacting_bonds": {"where_the_path's_search_began": "with the C brought to a Ta atom bonded to five N and one O, for the third molecule that was tried", "bonds_to_break": ["C98–C97"], "pairs_that_the_search_drew_together": ["C97–Ta72"], "bonds_free_to_break_or_stay": ["O99–Ta72", "O100–Ta71"]}, "outcome": "One saddle was found on the path.", "doubts": ["Some of these results are doubtful; see the notes after them."], "values": [{"quantity": "energy of the highest saddle, from the surface before it", "eV": {"r²SCAN+rVV10": 2.79, "optB88-vdW": 2.71, "rev-vdW-DF2": 2.7, "RPBE": 2.9}, "agreement": "The slab's 3 methods with dispersion agree on the sign, and span 0.09 eV, or 3% of r²SCAN+rVV10's value. RPBE, without dispersion, has the same sign as r²SCAN+rVV10."}, {"quantity": "reaction energy with all the products on the surface, from the surface before it", "eV": {"r²SCAN+rVV10": 2.14, "optB88-vdW": 2.04, "rev-vdW-DF2": 2.08, "RPBE": 2.09}, "agreement": "The slab's 3 methods with dispersion agree on the sign, and span 0.10 eV, or 5% of r²SCAN+rVV10's value. RPBE, without dispersion, has the same sign as r²SCAN+rVV10."}, {"quantity": "reaction energy with the by-product in the gas, from the surface before it", "eV": {"r²SCAN+rVV10": 2.82, "optB88-vdW": 2.69, "rev-vdW-DF2": 2.62, "RPBE": 1.86}, "agreement": "The slab's 3 methods with dispersion agree on the sign, and span 0.20 eV, or 7% of r²SCAN+rVV10's value. RPBE, without dispersion, has the same sign as r²SCAN+rVV10."}, {"quantity": "desorption energy of the by-product, which includes the surface's relaxation afterwards, with no barrier searched for", "eV": {"r²SCAN+rVV10": 0.68, "optB88-vdW": 0.66, "rev-vdW-DF2": 0.54, "RPBE": -0.24}, "agreement": "The slab's 3 methods with dispersion agree on the sign, and span 0.14 eV, or 21% of r²SCAN+rVV10's value. RPBE, without dispersion, has the opposite sign to r²SCAN+rVV10."}], "states": [{"state": "the path's start", "is": "a minimum", "energy_eV": 1.11, "lengths_Å": {"C98–C97": 1.52, "C97–Ta72": 3.05, "O99–Ta72": 5.1, "O100–Ta71": 2.03}}, {"state": "the saddle", "is": "a saddle", "energy_eV": 2.79, "lengths_Å": {"C98–C97": 2.18, "C97–Ta72": 2.37, "O99–Ta72": 4.25, "O100–Ta71": 2.19}, "imaginary_wavenumber_per_cm": 447, "bonded_neighbours_Å": {"Ta71": "N82 2.16, N55 2.20, N83 2.20, N87 2.22, N86 2.24, O100 2.19", "Ta72": "N84 2.13, N83 2.17, N87 2.19, N56 2.27, N88 2.31, C97 2.37", "C97": "H103 1.09, H102 1.09, H101 1.11, Ta72 2.37", "C98": "O99 1.17, O100 1.21", "O99": "C98 1.17", "O100": "C98 1.21, Ta71 2.19"}, "bader_charges_e": {"Ta71": 2.03, "Ta72": 2.07, "C97": -0.43, "C98": 2.17, "O99": -1.18, "O100": -1.25}, "work_function_eV": 2.46, "dipole_e_Å": 0.73}, {"state": "the path's end", "is": "a minimum", "energy_eV": 2.14, "lengths_Å": {"C98–C97": 3.09, "C97–Ta72": 2.22, "O99–Ta72": 5.08, "O100–Ta71": 2.33}, "bonded_neighbours_Å": {"Ta71": "N55 2.16, N82 2.16, N83 2.19, N87 2.20, N86 2.24, O100 2.33", "Ta72": "N84 2.11, N83 2.19, N88 2.23, N87 2.23, N56 2.35, C97 2.22", "C97": "H102 1.09, H103 1.09, H101 1.10, Ta72 2.22", "C98": "O99 1.15, O100 1.16", "O99": "C98 1.15", "O100": "C98 1.16, Ta71 2.33"}, "bader_charges_e": {"Ta71": 2.0, "Ta72": 2.15, "C97": -0.43, "C98": 2.38, "O99": -1.16, "O100": -1.23}, "work_function_eV": 2.32, "dipole_e_Å": 0.85}, {"state": "the surface after the step", "is": "a minimum", "lengths_Å": {"C97–Ta72": 2.21}, "bonded_neighbours_Å": {"Ta71": "N55 2.09, N82 2.14, N83 2.17, N87 2.19, N86 2.24", "Ta72": "N84 2.12, N83 2.18, N87 2.23, N88 2.23, N56 2.36, C97 2.21", "C97": "H103 1.09, H102 1.09, H101 1.10, Ta72 2.21"}, "bader_charges_e": {"Ta71": 1.95, "Ta72": 2.16, "C97": -0.43}, "moments_muB": {"cell": 0.82, "Ta71": 0.08, "Ta72": 0.0, "C97": 0.0}, "work_function_eV": 2.38, "dipole_e_Å": 0.84}, {"state": "the leaving gas", "is": "a molecule of CO₂", "bonded_neighbours_Å": {"C98": "O99 1.16, O100 1.16", "O99": "C98 1.16", "O100": "C98 1.16"}, "bader_charges_e": {"C98": 2.34, "O99": -1.17, "O100": -1.17}, "homo_lumo_gap_eV": {"r²SCAN+rVV10": 9.0}}], "positions_Å": {"the saddle": "N55 7.74 10.68 8.06; N56 7.76 14.12 8.10; Ta71 7.72 10.93 10.25; Ta72 7.68 13.88 10.35; N82 6.32 9.30 10.47; N83 6.11 12.40 10.55; N84 6.33 15.52 10.51; N86 9.26 9.30 10.30; N87 9.34 12.44 10.36; N88 9.28 15.54 10.29; C97 7.86 13.95 12.71; C98 7.18 11.92 13.11; O99 6.50 12.14 14.04; O100 7.74 11.09 12.43; H101 8.43 14.81 12.31; H102 8.60 13.55 13.41; H103 7.01 14.36 13.25", "the surface after the step": "N55 7.76 10.68 8.09; N56 7.75 14.13 8.07; Ta71 7.71 10.92 10.17; Ta72 7.70 13.93 10.42; N82 6.33 9.32 10.53; N83 6.16 12.39 10.57; N84 6.32 15.53 10.51; N86 9.26 9.31 10.30; N87 9.31 12.39 10.37; N88 9.27 15.52 10.31; C97 7.77 13.89 12.63; H101 7.90 14.92 13.00; H102 8.62 13.30 12.99; H103 6.85 13.49 13.06"}, "notes_on_the_results": {"doubts": ["The path's start lies 1.11 eV above the surface before the step. No path up to it was converged, so a higher saddle may lie there.", "The single point of the path's start has a force of 0.17 eV/Å, where the run that made its structure had 0.02. That run had no spin, and the single point has moments.", "The single point of the surface after the step has a force of 0.27 eV/Å, where the run that made its structure had 0.03. That run had no spin, and the single point has moments."]}}, {"sort": "C–O scission", "equation": "C₂H₃O₂* → C₂H₃O* + O*", "reacting_bonds": {"where_the_path's_search_began": "with the C brought to a Ta atom bonded to five N and one O, for the third molecule that was tried", "bonds_to_break": ["C98–O99"], "pairs_that_the_search_drew_together": ["C98–Ta72"]}, "outcome": "One saddle was found on the path.", "doubts": ["Some of these results are doubtful; see the notes after them."], "values": [{"quantity": "energy of the highest saddle, from the surface before it", "eV": {"r²SCAN+rVV10": 2.24, "optB88-vdW": 2.02, "rev-vdW-DF2": 2.14, "RPBE": 2.26}, "agreement": "The slab's 3 methods with dispersion agree on the sign, and span 0.22 eV, or 10% of r²SCAN+rVV10's value. RPBE, without dispersion, has the same sign as r²SCAN+rVV10."}, {"quantity": "reaction energy with all the products on the surface, from the surface before it", "eV": {"r²SCAN+rVV10": 1.81, "optB88-vdW": 1.58, "rev-vdW-DF2": 1.76, "RPBE": 1.83}, "agreement": "The slab's 3 methods with dispersion agree on the sign, and span 0.23 eV, or 13% of r²SCAN+rVV10's value. RPBE, without dispersion, has the same sign as r²SCAN+rVV10."}], "states": [{"state": "the saddle", "is": "a saddle", "energy_eV": 2.24, "lengths_Å": {"C98–O99": 1.89, "C98–Ta72": 3.21}, "imaginary_wavenumber_per_cm": 341, "bonded_neighbours_Å": {"Ta72": "O99 1.78, N84 2.12, N88 2.18, N83 2.21, N87 2.21, N56 2.55", "C98": "O100 1.29, C97 1.50", "O99": "Ta72 1.78"}, "bader_charges_e": {"Ta72": 2.5, "C98": 0.81, "O99": -0.97}, "moments_muB": {"cell": 0.32, "Ta72": 0.0, "C98": 0.27, "O99": 0.02}, "work_function_eV": 2.46, "dipole_e_Å": 0.72}, {"state": "the path's end", "is": "a minimum", "energy_eV": 1.81, "lengths_Å": {"C98–O99": 3.48, "C98–Ta72": 4.24}, "bonded_neighbours_Å": {"Ta72": "O99 1.73, N84 2.13, N88 2.18, N83 2.22, N87 2.23, N56 2.70", "C98": "O100 1.26, C97 1.50", "O99": "Ta72 1.73"}, "bader_charges_e": {"Ta72": 2.53, "C98": 0.66, "O99": -0.99}, "work_function_eV": 2.71, "dipole_e_Å": 0.52, "other_bonds_since_the_reactants": "N56–Ta72 parted"}], "notes_on_the_results": {"doubts": ["The single point of the saddle has a force of 0.55 eV/Å, where the run that made its structure had 0.03. That run had no spin, and the single point has moments."]}}], "rates": {"about": "Rates are by transition-state theory, from each named method's energies on r²SCAN+rVV10's structures, with a value for each temperature. The spread is the range of the methods' logarithms. rev-vdW-DF2 and optB88-vdW are close kin, so their agreement shows little. Gases are ideal, with their translation, rigid rotation, symmetry number and spin. Calculated vibrations are r²SCAN+rVV10's harmonic ones, of the whole molecule and of the surface's light atoms that it engages. A small imaginary one counts as real, and any under 50 cm⁻¹ is raised to that. Estimated vibrations come from a rule of ours, which turns a gas's rigid motions into soft vibrations and is fitted to calculated ones, so their prefactors are only typical ones. On 919 calculated states, most of them outside that fit, it misses the free energy's thermal part by 12% on average (about 13-fold in a rate at 280 °C), and by far more with bulky ligands, so it's shifted to match a like calculated state where there is one. Every site is taken to cover 0.2 nm², to match the calculated one, to ignore its neighbours and to trap each molecule that strikes it while it's empty. Desorption follows from that by detailed balance. “At once” marks a constant over kT/h, about 10¹³ s⁻¹, where this theory fails and no spread is given. A reaction's rate is how fast an unreacted site is converted for good, if that were its only reaction. A product can fall back until its by-product leaves, or until a further step uses it up, which is assumed to take a second. Only the time that a site spends unreacted is counted, so a rate can exceed that step's. A layer's group that leaves as a molecule counts as lost only once it's in the gas. Tunnelling, other conformers and a weakly bound molecule's free gliding are left out, so the spread isn't the whole error. These are single steps on an ideal face, and not rates of growth.", "celsius": [150, 250, 350, 450], "reactions": [{"equation": "C₂H₃O₂* → CH₃* + CO₂", "vibrations": "estimated", "over_its_transition_state": {"log10_prefactor_per_second_at_250_C": 13.5, "arrhenius_activation_energy_eV_at_250_C": {"r²SCAN+rVV10": 2.73, "rev-vdW-DF2": 2.64, "optB88-vdW": 2.65}, "log10_rate_constant_per_second": {"r²SCAN+rVV10": [-19.0, -12.8, -8.5, -5.5], "rev-vdW-DF2": [-17.9, -11.9, -7.8, -4.8], "optB88-vdW": [-18.0, -12.0, -7.9, -4.9], "spread": [1.1, 0.9, 0.7, 0.7]}}, "log10_reverse_rate_constant_per_second": {"r²SCAN+rVV10": [5.2, 6.8, 7.8, 8.6], "rev-vdW-DF2": [5.5, 7.1, 8.1, 8.8], "optB88-vdW": [4.9, 6.6, 7.7, 8.5], "spread": [0.6, 0.5, 0.4, 0.3]}, "desorption_of_its_by_product": {"log10_prefactor_per_second_at_250_C": 15.9, "arrhenius_activation_energy_eV_at_250_C": {"r²SCAN+rVV10": 0.69, "rev-vdW-DF2": 0.55, "optB88-vdW": 0.66}, "log10_rate_constant_per_second": {"r²SCAN+rVV10": [7.7, 9.3, 10.3, 11.1], "rev-vdW-DF2": [9.3, 10.6, 11.4, 12.0], "optB88-vdW": [8.0, 9.5, 10.5, 11.2], "spread": [1.6, 1.3, 1.1, 0.9]}}, "log10_rate_per_site_per_second_if_it_were_the_only_reaction": {"r²SCAN+rVV10": [-19.0, -12.8, -8.5, -5.5], "rev-vdW-DF2": [-17.9, -11.9, -7.8, -4.8], "optB88-vdW": [-18.0, -12.0, -7.9, -4.9], "spread": [1.1, 0.9, 0.7, 0.7]}}, {"equation": "C₂H₃O₂* → C₂H₃O* + O*", "note": "By r²SCAN+rVV10 at 150 °C its product mostly falls back, so its rate rests on the assumed further step, and would be higher if that is quicker, as when its parts move apart on the metal or one of them desorbs.", "vibrations": "calculated and estimated", "over_its_transition_state": {"log10_prefactor_per_second_at_250_C": 13.5, "log10_rate_constant_per_second": {"r²SCAN+rVV10": [-12.4, -7.4, -4.1, -1.6], "rev-vdW-DF2": [-11.3, -6.5, -3.3, -1.0], "optB88-vdW": [-9.8, -5.3, -2.3, -0.1], "spread": [2.6, 2.1, 1.8, 1.5]}}, "log10_rate_per_site_per_second_if_it_were_the_only_reaction": {"r²SCAN+rVV10": [-20.3, -16.4, -13.8, -11.9], "rev-vdW-DF2": [-19.6, -15.9, -13.3, -11.5], "optB88-vdW": [-17.5, -14.2, -11.9, -10.2], "spread": [2.8, 2.2, 1.9, 1.7]}}]}, "notes_on_the_results": {"doubts": ["In C₂H₃O₂* → C₂H₃O* + O* nothing was followed to the gas. Its products lie where the path ended, which may be far above their lowest places. So the molecule may decompose nearly as fast as it crosses that top."]}, "run_times": ["r²SCAN+rVV10 relaxation, with the learned potential PET-MAD choosing the steps, 2 runs (149 to 152 atoms): 767 to 1,697 s each on 16 vCPUs (AMD EPYC, Intel Xeon).", "r²SCAN+rVV10 single point, with a search for lower electronic states, 8 runs (149 to 152 atoms): 992 to 5,939 s each on 32 vCPUs (AMD EPYC, Intel Xeon).", "search for the step's paths with the learned potential PET-MAD and D3(BJ), 2 runs (152 atoms): 2,447 to 3,447 s each on 32 vCPUs (AMD EPYC, Intel Xeon).", "r²SCAN+rVV10 search for saddles and their ends in the DFT code, with the learned potential PET-MAD choosing the steps, 2 runs (152 atoms): 7,128 to 23,116 s each on 16 vCPUs (Intel Xeon).", "rev-vdW-DF2 single point, with a search for lower electronic states (152 atoms): 1,293 s on 32 vCPUs (Intel Xeon).", "optB88-vdW single point, with a search for lower electronic states (152 atoms): 1,482 s on 32 vCPUs (Intel Xeon).", "RPBE single point, with a search for lower electronic states (152 atoms): 601 s on 32 vCPUs (AMD EPYC).", "rev-vdW-DF2 single points on 2 structures in the DFT code, with a search for lower electronic states (152 atoms): 1,556 s on 32 vCPUs (Intel Xeon).", "optB88-vdW single points on 2 structures in the DFT code, with a search for lower electronic states (152 atoms): 1,697 s on 32 vCPUs (AMD EPYC).", "RPBE single points on 2 structures in the DFT code, with a search for lower electronic states (152 atoms): 1,564 s on 32 vCPUs (AMD EPYC).", "r²SCAN+rVV10 relaxation of a molecule in the DFT code, with the learned potential PET-MAD choosing the steps (3 atoms): 41 s on 8 vCPUs (Intel Xeon).", "r²SCAN+rVV10 single point of a molecule in the DFT code, with a search for lower electronic states (3 atoms): 63 s on 8 vCPUs (Intel Xeon).", "rev-vdW-DF2 single point of a molecule in the DFT code, with a search for lower electronic states (3 atoms): 23 s on 8 vCPUs (Intel Xeon).", "optB88-vdW single point of a molecule in the DFT code, with a search for lower electronic states (3 atoms): 23 s on 8 vCPUs (Intel Xeon).", "RPBE single point of a molecule in the DFT code, with a search for lower electronic states (3 atoms): 14 s on 8 vCPUs (Intel Xeon).", "rev-vdW-DF2 single points on 3 structures in the DFT code, with a search for lower electronic states (152 atoms): 1,763 s on 32 vCPUs (AMD EPYC).", "optB88-vdW single points on 3 structures in the DFT code, with a search for lower electronic states (152 atoms): 2,677 s on 32 vCPUs (Intel Xeon).", "RPBE single points on 3 structures in the DFT code, with a search for lower electronic states (152 atoms): 3,355 s on 32 vCPUs (Intel Xeon).", "r²SCAN+rVV10 force constants by finite differences in the DFT code, 2 runs (152 atoms): 3,059 to 4,249 s each on 16 vCPUs (Intel Xeon)."]}